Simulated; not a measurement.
{"formula": "SnVSe2", "space_group": "P-6m2", "property": "band gap", "method": {"name": "HSE06, without phonons or spin–orbit coupling", "program": "dft", "known_error": "In our tests HSE06 left no gap in two magnets that are measured to have one of about 1 eV or more."}, "notes": ["The calculation keeps the crystal's symmetry, so it could miss a gap that needs orbitals or charges to order, or atoms to pair.", "The remaining notes are on the crystal's structure and ground state.", "Without a U, r²SCAN can turn an insulating sulfide or selenide with moments into a metal, as r²SCAN did GaV₄S₈ in our tests, though most such metals had no gap in HSE06 either.", "r²SCAN can give a metal moments that are too large, or that the real one lacks, and can choose the wrong order."], "caution": "The crystal's structure or ground state is in some doubt; see the notes after the results.", "values": {"band_gap_eV": 0.0}, "structure": {"cell": {"a": 3.409, "c": 8.969}, "sites": [["Sn", "1a", 0, 0, 0], ["V", "1d", "1/3", "2/3", 0.5], ["Se", "2g", 0, 0, 0.3284]], "relaxed_in": "r²SCAN", "starting_structure": "a calculated one from the Alexandria database"}, "ground_state": {"method": "r²SCAN", "program": "dft", "energy_above_hull_meV_per_atom": 134, "band_gap_eV": 0.0, "band_gap_with_spin_orbit_eV": 0.0, "magnetic_order": "antiferromagnetic"}, "notes_on_the_results": {"notes": ["The remaining notes are on the crystal's structure and ground state.", "In its magnetic order, a distortion strains the crystal by up to 0.9% and shifts atoms by up to 0.03 Å, which is averaged out in the structure that is given."]}, "run_times": {"this_property": ["HSE06 single point with band energies, 2 runs (8 atoms, 96 k-points, bands at 7 k-points, spin-polarised): 53 to 68 s each on 16 vCPUs (AMD EPYC).", "PBEsol+U single point, 4 runs (8 atoms, 20 k-points, spin-polarised): 7 to 10 s each on 4 vCPUs (AMD EPYC), summing to 33 s.", "PBEsol+U search for the lowest filling of the orbitals (8 atoms, 20 k-points, spin-polarised, light settings): 39 s on 4 vCPUs (AMD EPYC).", "Together these used 37 vCPU-minutes."]}}